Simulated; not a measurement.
{"formula": "TlIn2UI6", "space_group": "R3", "property": "Bader charges", "method": {"name": "r²SCAN+U (U = 1 eV on uranium), with Bader's analysis of the density", "program": "our DFT code", "known_error": "In our tests on over 100 crystals, our DFT code's and VASP's mean charges of an element differed by 0.01 e in the median, and by about 0.3 e at most, in perchlorates, where our DFT code's match a calculation with all the electrons."}, "notes": ["A Bader charge is not an oxidation state: in a salt it's usually smaller, and in an alloy it also counts how the atoms share the space.", "Our own script averages the atoms' charges, and gives any maximum of the density on a bond between two like atoms of a non-metal or metalloid to those atoms.", "The values leave out spin–orbit coupling.", "The remaining notes are on the crystal's structure and ground state.", "The ground state's moments on uranium are the spins alone, without the orbital moments that spin–orbit coupling brings. The real moments on uranium, and their order, may be quite different, or they may vanish.", "In our tests on UO₂, CeO₂ and CeF₃, the gap in r²SCAN+U was about 1 to 3 eV too narrow (against the measured gaps in Chen and Kaltsoyannis, J. Phys. Chem. C 126, 11426, 2022; Lukens et al., Chemical Science, 2023; and Itoh et al., Journal of Luminescence, 2009).", "With spin–orbit coupling a gap in r²SCAN+U is usually too narrow, so it needn't be nearer the real one than the gap without.", "r²SCAN+U can choose the wrong magnetic order, or give one to a crystal that really has none."], "caution": "The crystal's structure or ground state is in some doubt; see the notes after the results.", "values": {"mean_charges_e": {"Tl": 0.64, "In": 0.67, "U": 1.88, "I": -0.64}, "mean_basin_volumes_Å3": {"Tl": 34.6, "In": 34.3, "U": 24.7, "I": 54.2}}, "structure": {"cell": {"a": 8.672, "c": 22.257}, "sites": [["Tl", "3a", 0, 0, 0], ["In", "3a", 0, 0, 0.1963], ["In", "3a", 0, 0, 0.7074], ["U", "3a", 0, 0, 0.5091], ["I", "9b", 0.0013, 0.2854, 0.5986], ["I", "9b", 0.0519, 0.7115, 0.1003]], "relaxed_in": "r²SCAN+U (U = 1 eV on uranium)", "starting_structure": "a calculated one from the Alexandria database"}, "ground_state": {"method": "r²SCAN+U", "program": "our DFT code", "energy_above_hull_meV_per_atom": 38, "magnetic_order": "ferromagnetic", "kind_of_order_is_decided_in_this_method": false}, "notes_on_the_results": {"notes": ["The basins leave out 6% of the cell, where the density is under 0.001 electrons per bohr³.", "The remaining notes are on the crystal's structure and ground state.", "The magnetic order is undecided, since the lowest states are too close to rank with confidence. The spins lie 8.7 Å or more apart and hardly couple, so they would be paramagnetic at all but the lowest temperatures.", "The gap depends on the order: in r²SCAN+U and on the same k-points, another state, with opposed spins and no net moment, has a gap that is 0.14 eV wider."]}, "run_times": {"this_property": ["Our DFT code, r²SCAN+U single point with Bader charges (10 atoms, 128 k-points, spin-polarised): 66 s on 16 vCPUs (Intel Xeon)."]}}